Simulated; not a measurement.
{"formula": "Cr3Pd7", "space_group": "C2/m", "property": "relaxed structure and formation energy", "method": {"name": "r²SCAN", "program": "dft", "known_error": "On magnetic metals in our tests, it missed measured formation enthalpies by 0.08 eV per atom and volumes by 2% on average. Its competing phases and elements may have used any of our builds. Put on one zero, their energies agreed within 0.13 meV per atom in nine of ten, but about one magnetic run in fifty ended in another state."}, "notes": ["A learned potential took the relaxation's first steps, and DFT finished it. No distortion of lower symmetry was looked for, except any that an order of spins or orbitals brings, so the crystal may be unstable against one.", "The hull is built from a list of measured and predicted phases of these elements, in the same method. Most of those were relaxed by a learned potential and then loosely by DFT, which in a few left the potential's cell as it was.", "In our tests the cohesive energies of 22 transition metals missed by 0.4 eV per atom on average, and a compound carries its elements' errors in proportion.", "The states at the Fermi level are averaged over about 0.1 eV.", "A label such as Cr1 counts that element's sites, in the structure's order.", "Our list of phases has no other structure of this formula, so none was compared.", "r²SCAN puts the magnetic metals Cr, Fe and Co too low in energy beside many of their compounds, so one that has been made can seem unstable, most of all where that element is among its competing phases. In our tests, the formation energies of CoSb, Co₂P, Zr₂Co, HfCo₂, FeGe, FeSi and Cr₃Si lay about 0.1 to 0.2 eV per atom above measured ones, but those of Pt's alloys with Cr or Fe (CrPt₃, FePt, FePt₃ and Fe₃Pt) lay about as far below.", "r²SCAN can give a metal moments that are too large, or that the real one lacks, and can choose the wrong order."], "caution": "Some of these results are doubtful; see the notes after them.", "values": {"formation_energy_eV_per_atom": -0.159, "energy_above_hull_meV_per_atom": 1, "cohesive_energy_eV_per_atom": 4.08, "band_gap_eV": 0.0, "states_at_fermi_level_per_eV_per_atom": 1.07, "unenhanced_sommerfeld_coefficient_mJ_per_K2_per_mol_of_atoms": 2.52, "density_g_per_cm3": 10.14, "volume_Å3_per_atom": 14.75, "magnetic_order": "antiferromagnetic", "kind_of_order_is_decided_in_this_method": true, "net_moment_μB_per_formula_unit": 0.0, "dimensions_of_bonding": 3, "is_polar": false, "nearest_neighbours_Å": {"Cr–Pd": 2.68}, "neighbours": {"Cr1": "12 Pd at 2.73 to 2.81 Å [cuboctahedron]", "Cr2": "10 Pd at 2.68 to 2.76 Å and 2 Cr at 2.91 Å [cuboctahedron]", "Pd1": "4 Cr (2 at 2.69 and 2 at 2.74 Å) and 8 Pd (4 at 2.76 and 4 at 2.78 Å) [cuboctahedron]", "Pd2": "5 Cr (2 at 2.68, 2 at 2.74 and 1 at 2.77 Å) and 7 Pd at 2.75 to 2.82 Å [cuboctahedron]", "Pd3": "5 Cr (2 at 2.69, 1 at 2.73 and 2 at 2.81 Å) and 7 Pd (2 at 2.74, 2 at 2.76 and 3 at 2.78 Å) [cuboctahedron]", "Pd4": "4 Cr (2 at 2.73 and 2 at 2.76 Å) and 8 Pd at 2.74 to 2.78 Å [cuboctahedron]"}, "lowest_mixture_of_other_formulas": [{"formula": "CrPd2", "space_group": "Immm", "share_of_atoms": 0.6, "formation_energy_eV_per_atom": -0.161, "structure_is_by_analogy": true}, {"formula": "CrPd3", "space_group": "Pm-3m", "share_of_atoms": 0.4, "formation_energy_eV_per_atom": -0.161, "structure_is_from": "the Materials Project"}], "energy_above_that_mixture_meV_per_atom": 1}, "structure": {"cell": {"a": 14.033, "b": 3.933, "c": 5.479, "beta": 102.66}, "sites": [["Cr", "2a", 0, 0, 0], ["Cr", "4i", 0.1963, 0, 0.6117], ["Pd", "2c", 0, 0, 0.5], ["Pd", "4i", 0.2023, 0, 0.1145], ["Pd", "4i", 0.395, 0, 0.6839], ["Pd", "4i", 0.4023, 0, 0.1886]], "relaxed_in": "r²SCAN", "before_relaxation": {"source": "a calculated one from the Alexandria database", "space_group": "C2/m", "cell": {"a": 14.106, "b": 3.968, "c": 5.495, "beta": 103.62}, "sites": [["Cr", "2a", 0, 0, 0], ["Cr", "4i", 0.1947, 0, 0.6176], ["Pd", "2c", 0, 0, 0.5], ["Pd", "4i", 0.2036, 0, 0.1209], ["Pd", "4i", 0.3922, 0, 0.6755], ["Pd", "4i", 0.4035, 0, 0.1827]]}}, "notes_on_the_results": {"notes": ["The formation energy is relative to antiferromagnetic bcc Cr and fcc Pd (ferromagnetic in r²SCAN, unlike the real metal; the moments lower that metal by about 10 meV per Pd atom).", "The relaxed crystal is itself among the listed phases, one from Alexandria.", "In its magnetic order, a distortion shifts atoms by up to 0.02 Å, which is averaged out in the structure that is given."]}, "run_times": {"relaxation_and_ground_state": ["The learned potential PET-OMat, first guess at the structure, which DFT may not use (10 atoms): 13 s on 4 vCPUs (AMD EPYC).", "r²SCAN single point (10 atoms, 72 k-points, spin-polarised): 20 s on 4 vCPUs (Intel Xeon).", "r²SCAN single point, 19 runs (spin-polarised): from 8 s (10 atoms, 240 k-points, light settings) to 97 s (20 atoms, 315 k-points) on 16 vCPUs, summing to 9.3 min.", "r²SCAN relaxation, 5 runs (spin-polarised): from 40 s (10 atoms, 280 k-points, 5 steps) to 2.9 min (20 atoms, 150 k-points, 6 steps) on 16 vCPUs (Intel Xeon), summing to 8.0 min.", "r²SCAN single point with band energies, 2 runs (20 atoms, 315 k-points, bands at 185 k-points, spin-polarised): 2.2 to 2.6 min each on 16 vCPUs.", "Together these used 5.9 vCPU-hours."]}}